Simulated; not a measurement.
{"formula": "K7SrGd2B15O30", "space_group": "R32", "property": "Mössbauer parameters", "of": {"nucleus": "155Gd"}, "method": {"name": "r²SCAN", "program": "dft", "known_error": "In our tests its isomer shifts missed 17 measured ones by 0.02 mm/s on average, of a range of 0.7."}, "notes": ["The parameters are for atoms at rest. Velocities are for the γ ray of 86.5 keV. The coupling is eQVzz, for the ground level's tabulated quadrupole moment Q of +1270 mb (Stone, IAEA, INDC(NDS)-0833, 2021).", "The isomer shift is against a source in SmPd₃, from the density at the nucleus by a straight line that is fitted to the measured shifts of 17 sites. Thirteen of those sites are in closely related silicides, and none is in an oxide. In our tests on three metals, Vzz was 0.4 to 1.6 times the measured one.", "Spin–orbit coupling is left out, which can move the gradients at and beside Gd. In our tests it moved some heavy elements' by next to nothing, and Bi's in Bi₂Se₃ by over half.", "The gradients are those of the magnetic state, whose order, uneven filling of the orbitals or slight distortion can give a site a gradient or an asymmetry that the structure's symmetry forbids.", "The remaining notes are on the crystal's structure and ground state.", "The gap in r²SCAN is typically 20 to 30% too narrow, by our tests.", "r²SCAN can choose the wrong magnetic order, or give one to a crystal that really has none."], "caution": "The crystal's structure or ground state is in some doubt; see the notes after the results.", "values": {"sites": {"Gd": {"isomer_shift_mm_per_s": 0.48, "quadrupole_coupling_mm_per_s": -3.94, "Vzz_1e21_V_per_m2": -8.95, "asymmetry": 0, "Vzz_axis": "along c"}}}, "structure": {"cell": {"a": 13.175, "c": 15.469}, "sites": [["K", "3a", 0, 0, 0], ["K", "9d", 0.4867, 0, 0], ["K", "9e", 0.4651, 0, 0.5], ["Sr", "3b", 0, 0, 0.5], ["Gd", "6c", 0, 0, 0.2719], ["B", "9d", 0.746, 0, 0], ["B", "18f", 0.0799, 0.5478, 0.2829], ["B", "18f", 0.1, 0.8715, 0.1307], ["O", "18f", 0.004, 0.8136, 0.0773], ["O", "18f", 0.0055, 0.4739, 0.2182], ["O", "18f", 0.038, 0.5999, 0.339], ["O", "18f", 0.043, 0.1446, 0.622], ["O", "18f", 0.0599, 0.1653, 0.196]], "relaxed_in": "r²SCAN", "starting_structure": "a measured one from the Crystallography Open Database"}, "ground_state": {"method": "r²SCAN", "program": "dft", "energy_above_hull_meV_per_atom": 5, "magnetic_order": "ferromagnetic", "kind_of_order_is_decided_in_this_method": false}, "notes_on_the_results": {"notes": ["No hyperfine field is given, since in our tests at Eu and Gd its contact part was 3 to 8 times the whole measured field.", "The remaining notes are on the crystal's structure and ground state.", "The magnetic order is undecided, since the lowest states are too close to rank with confidence. The spins lie 7.1 Å or more apart and hardly couple, so they would be paramagnetic at all but the lowest temperatures."]}, "run_times": {"this_property": ["r²SCAN single point with electric field gradients (55 atoms, 54 k-points, spin-polarised): 2.3 min on 16 vCPUs (AMD EPYC)."]}}